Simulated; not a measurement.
{"material": "amorphous Ge₃₆Te₃₉Se₂₅", "family": "selector and phase-change alloys", "design": {"base": "Se", "second": "Te", "second_percent": 39, "third": "Ge", "third_percent": 36, "fourth": null, "fourth_percent": 0}, "nominal_atomic_percent": {"Ge": 36.0, "Se": 25.0, "Te": 39.0}, "method": "One cell of this glass, which learned potentials quenched from the melt and DFT then relaxed. One cell's values scatter about the glass's. The melts were cooled under a load, which was chosen to bring six trial glasses near their measured densities. So fast a quench leaves more disorder than a real glass has, and the composition may really crystallise or unmix. VASP then calculated the cells in r²SCAN+rVV10 at one k-point, without spin. A cell counts as relaxed if no force is over 0.15 eV/Å. A learned potential proposes how the ions follow a strain or a field, and directions in which it slides are pinned. That can leave one cell's modulus a fifth too high. The moduli are Voigt's averages, an upper bound. Neighbours are counted within 0.4 Å of the sum of their covalent radii but not across four-membered rings, and their means are over the atoms. The mean bond length averages each kind of bond's median. The formation energy is from the elements' crystals and molecules, whose runs had their own cutoff and k-meshes, with no correction. The electrons' responses are plain r²SCAN's. The spectrum is of independent electrons on a finer mesh, with the empty bands raised by HSE06's shift. Tauc's line is fitted where α is 100,000 to 400,000 per cm. The index is at 1550 nm, from that spectrum alone. The index leaves out the defects' absorption, below the Tauc gap or under 0.25 eV in r²SCAN. A nearly gapless cell's index can be a fifth from the others'.", "check_against_measurements": {"summary": "Against measurements on chalcogenide films and glasses, this method's mean error, and its root-mean-square error in a change, were: density 3% low and 4% (32 cases, and 1 with no value); Young's modulus 14% low and 20% (32 cases); index 7% high and 11% (18 cases); dielectric constant κ 4% high and 24% (8 cases, and 2 with no value); Tauc gap 22% low and 29% (27 cases). Over amorphous materials of all sorts, they were 1% high and 2% for 50 bond lengths, and 1% high and 13% for 53 coordination numbers. Between like materials the Tauc gap did no better than predicting no change. There were too few cases to judge dielectric constant κ. No formation energy or thermal conductivity was compared.", "properties": {"density": {"bar": "met", "least_change_taken_as_resolved": "10%"}, "Young's modulus": {"bar": "missed, with an error in a change of 20%, against a bar of 13% and 44% for predicting no change", "least_change_taken_as_resolved": "22%"}, "refractive index": {"bar": "missed, with an error in a change of 11%, against a bar of 3.5% and 22% for predicting no change", "least_change_taken_as_resolved": "13%"}, "mean bond length": {"bar": "missed, with an error in a change of 2.7% among films, against a bar of 2% and 22% for predicting no change", "least_change_taken_as_resolved": "4%"}, "mean coordination number": {"bar": "missed, with an error in a change of 13% (15% among films), against a bar of 10% and 69% for predicting no change", "least_change_taken_as_resolved": "17%"}}, "failed": {"Tauc gap, between like materials": "an error in a change of 29%, against a bar of 9% and 24% for predicting no change"}}, "atoms_in_the_cell": {"Ge": 36, "Se": 25, "Te": 39}, "density_g_per_cm3": 5.081, "youngs_modulus_gpa": 25.573, "mean_coordination": 2.7, "mean_bond_length_angstrom": 2.551, "formation_energy_ev_per_atom": -0.039, "static_dielectric_constant": 20.291, "refractive_index": 3.78, "tauc_gap_ev": 0.756, "bulk_modulus_gpa": 18.512, "shear_modulus_gpa": 10.07, "electronic_dielectric_constant": 11.966, "hse06_gap_between_levels_at_gamma_ev": 0.889, "failures": [], "structure_from_the_learned_potential": {"cubic_cell_side_angstrom": 14.522, "positions_angstrom": {"Ge": [[12.771, 1.08, 13.73], [12.248, 12.337, 2.845], [5.834, 1.262, 11.529], [13.815, 6.162, 8.901], [1.738, 8.273, 7.042], [5.848, 10.325, 12.334], [1.45, 3.267, 6.903], [6.651, 0.785, 13.768], [6.446, 4.667, 13.825], [10.632, 4.276, 4.211], [8.666, 12.847, 1.157], [8.017, 8.467, 9.879], [0.569, 2.161, 9.007], [8.231, 6.468, 2.403], [0.724, 8.767, 11.26], [4.765, 13.684, 6.654], [0.925, 1.399, 1.379], [6.879, 0.316, 8.111], [5.481, 5.098, 6.964], [13.385, 1.848, 2.707], [4.534, 1.954, 6.042], [3.752, 7.872, 14.331], [2.383, 4.868, 5.009], [12.216, 4.014, 11.486], [0.768, 8.899, 0.68], [8.841, 6.797, 6.271], [10.393, 4.858, 0.199], [4.604, 12.513, 12.773], [10.899, 13.5, 6.321], [13.394, 10.152, 5.687], [12.564, 10.313, 9.528], [2.668, 10.501, 6.347], [6.473, 12.776, 3.742], [1.036, 13.46, 7.932], [0.566, 12.405, 13.569], [12.084, 3.087, 7.581]], "Se": [[13.911, 10.309, 13.828], [10.267, 12.122, 4.39], [8.788, 13.264, 7.684], [6.934, 1.584, 5.977], [13.811, 4.363, 6.499], [5.235, 13.639, 10.738], [3.716, 2.278, 12.083], [12.938, 1.158, 8.672], [4.756, 4.301, 4.77], [11.871, 11.109, 7.288], [2.002, 0.435, 9.669], [12.838, 8.115, 10.533], [6.816, 2.711, 0.641], [3.254, 12.139, 8.002], [11.057, 6.189, 5.551], [8.525, 13.89, 13.529], [4.267, 8.567, 12.101], [13.922, 8.044, 6.645], [11.801, 0.659, 1.379], [2.43, 11.761, 12.199], [10.125, 7.135, 1.214], [2.78, 7.235, 5.172], [8.521, 4.2, 3.134], [0.211, 2.399, 13.887], [11.109, 2.103, 12.349]], "Te": [[10.595, 11.165, 10.998], [4.384, 4.707, 12.174], [10.889, 4.679, 9.329], [4.816, 9.828, 5.082], [10.409, 2.14, 5.782], [7.547, 2.283, 9.927], [12.704, 4.365, 2.653], [6.913, 10.966, 1.897], [7.798, 8.152, 4.324], [8.581, 5.338, 12.537], [7.975, 4.424, 6.901], [0.365, 11.269, 9.867], [4.015, 13.523, 3.993], [13.875, 7.797, 2.549], [0.888, 11.534, 4.792], [11.956, 9.614, 3.569], [1.133, 13.291, 1.406], [7.883, 9.568, 13.786], [9.76, 8.59, 11.898], [8.078, 0.157, 2.941], [10.865, 11.606, 0.644], [1.993, 7.027, 9.298], [1.709, 1.042, 5.425], [4.691, 14.013, 0.349], [3.066, 9.884, 1.389], [9.537, 8.759, 7.831], [3.204, 2.6, 1.719], [5.771, 6.352, 1.221], [4.181, 3.37, 8.408], [0.242, 4.078, 10.797], [1.819, 4.873, 2.42], [13.462, 0.716, 5.021], [5.442, 7.571, 7.742], [13.339, 13.654, 12.132], [12.402, 5.903, 13.226], [6.794, 11.692, 6.221], [6.653, 10.673, 9.896], [6.639, 6.331, 10.045], [1.372, 6.757, 13.789]]}}, "structure_relaxed_by_dft": {"cubic_cell_side_angstrom": 14.622, "positions_angstrom": {"Ge": [[12.895, 1.107, 13.852], [12.421, 12.545, 2.722], [5.713, 1.22, 11.614], [13.859, 6.188, 9.009], [1.777, 8.325, 7.093], [5.904, 10.408, 12.387], [1.458, 3.346, 6.973], [6.596, 0.754, 13.835], [6.474, 4.685, 13.945], [10.684, 4.225, 4.322], [8.73, 12.946, 1.111], [8.031, 8.565, 9.888], [0.629, 2.209, 9.051], [8.28, 6.344, 2.463], [0.815, 8.852, 11.272], [4.809, 13.801, 6.753], [0.951, 1.509, 1.386], [7.008, 0.227, 8.155], [5.465, 5.145, 7.067], [13.543, 1.866, 2.763], [4.551, 1.918, 6.152], [3.765, 7.677, 14.253], [2.384, 4.959, 5.069], [12.26, 4.005, 11.57], [0.757, 8.97, 0.607], [8.85, 6.811, 6.338], [10.355, 4.783, 0.179], [4.595, 12.523, 12.932], [11.24, 13.618, 6.347], [13.576, 10.187, 5.668], [12.723, 10.491, 9.57], [2.757, 10.554, 6.437], [6.541, 12.901, 3.751], [1.045, 13.508, 7.962], [0.654, 12.57, 13.731], [12.19, 3.131, 7.663]], "Se": [[13.987, 10.55, 14.072], [10.513, 12.334, 4.383], [9.023, 13.466, 7.622], [6.929, 1.514, 6.01], [13.91, 4.474, 6.62], [4.965, 13.71, 10.861], [3.651, 2.321, 12.241], [13.113, 1.219, 8.732], [4.743, 4.318, 4.873], [11.998, 11.065, 7.272], [2.056, 0.458, 9.666], [12.989, 8.308, 10.623], [6.855, 2.682, 0.607], [3.301, 12.203, 8.098], [11.07, 6.178, 5.634], [8.477, 13.955, 13.568], [4.25, 8.753, 12.057], [14.065, 8.084, 6.653], [11.889, 0.753, 1.418], [2.48, 11.467, 12.661], [10.18, 7.03, 1.279], [2.872, 7.307, 5.225], [8.581, 4.096, 3.224], [0.188, 2.506, 14.0], [11.223, 2.048, 12.406]], "Te": [[10.503, 11.306, 10.716], [4.387, 4.741, 12.316], [10.89, 4.614, 9.411], [4.957, 9.906, 5.216], [10.48, 2.165, 5.953], [7.399, 2.261, 9.994], [12.837, 4.368, 2.867], [6.994, 11.106, 1.916], [7.874, 8.126, 4.33], [8.6, 5.303, 12.619], [7.958, 4.468, 6.994], [0.349, 11.626, 9.978], [4.058, 13.582, 4.07], [13.879, 7.815, 2.415], [0.988, 11.59, 4.847], [12.153, 9.744, 3.487], [1.135, 13.499, 1.478], [7.905, 9.472, 13.851], [9.811, 8.809, 11.924], [8.154, 0.153, 2.918], [10.963, 11.795, 0.55], [1.95, 6.969, 9.334], [1.827, 1.184, 5.384], [4.644, 14.1, 0.363], [3.079, 9.587, 1.483], [9.619, 8.792, 7.861], [3.218, 2.747, 1.731], [5.921, 6.39, 1.275], [4.062, 3.406, 8.453], [0.211, 4.137, 10.869], [1.81, 4.986, 2.473], [13.723, 0.479, 4.929], [5.387, 7.613, 7.899], [13.557, 13.814, 12.236], [12.309, 5.9, 13.296], [6.912, 11.834, 6.227], [6.757, 10.845, 9.958], [6.664, 6.425, 10.207], [1.179, 6.995, 13.494]]}}, "run_times": ["melt and quench on a learned NEP in LAMMPS, and an anneal on PET-MAD-S 1.6, 6 runs (100 atoms): 962 to 1,102 s each on 4 vCPUs (AMD EPYC).", "r²SCAN+rVV10 relaxation in VASP, 6 runs (100 atoms): 597 to 1,720 s each on 16 vCPUs (AMD EPYC, Intel Xeon).", "r²SCAN response to a field in VASP, with no result: 65 s on 16 vCPUs (Intel Xeon).", "r²SCAN+rVV10 elastic constants in VASP, 6 runs (100 atoms): 626 to 1,224 s each on 16 vCPUs (AMD EPYC, Intel Xeon).", "HSE06 levels in VASP, 4 runs (100 atoms): 171 to 296 s each on 16 vCPUs (AMD EPYC, Intel Xeon).", "r²SCAN optical spectrum in VASP, 4 runs (100 atoms): 420 to 945 s each on 16 vCPUs (AMD EPYC, Intel Xeon).", "r²SCAN response to a field in VASP, 3 runs (100 atoms): 1,526 to 3,342 s each on 16 vCPUs (AMD EPYC, Intel Xeon).", "r²SCAN+rVV10 force constants in VASP, 3 runs (100 atoms): 452 to 757 s each on 16 vCPUs (AMD EPYC)."]}